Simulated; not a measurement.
{"formula": "RbHgRhF6", "space_group": "P312", "property": "Bader charges", "method": {"name": "r²SCAN, with Bader's analysis of the density", "program": "our DFT code", "known_error": "In our tests on over 100 crystals, our DFT code's and VASP's mean charges of an element differed by 0.01 e in the median, and by about 0.3 e at most, in perchlorates, where our DFT code's match a calculation with all the electrons."}, "notes": ["A Bader charge is not an oxidation state: in a salt it's usually smaller, and in an alloy it also counts how the atoms share the space.", "Our own script averages the atoms' charges, and gives any maximum of the density on a bond between two like atoms of a non-metal or metalloid to those atoms.", "The values leave out spin–orbit coupling.", "The remaining notes are on the crystal's structure and ground state.", "In our tests on compounds of Rh, Ir, Pd, Pt or Au with oxygen or a halogen, the gap in r²SCAN was typically 30 to 50% narrower than HSE06's, which may itself be too wide."], "values": {"mean_charges_e": {"Rb": 0.94, "Hg": 1.29, "Rh": 1.69, "F": -0.65}, "mean_basin_volumes_Å3": {"Rb": 27.4, "Hg": 20.1, "Rh": 12.0, "F": 15.9}}, "structure": {"cell": {"a": 5.828, "c": 5.783}, "sites": [["Rb", "1a", 0, 0, 0], ["Hg", "1d", "1/3", "2/3", 0.5], ["Rh", "1f", "2/3", "1/3", 0.5], ["F", "6l", 0.3885, 0.0445, 0.6878]], "relaxed_in": "r²SCAN", "starting_structure": "a calculated one from the Alexandria database"}, "ground_state": {"method": "r²SCAN", "program": "our DFT code", "energy_above_hull_meV_per_atom": 6, "magnetic_order": "none"}, "notes_on_the_results": {"notes": ["The basins leave out 9% of the cell, where the density is under 0.001 electrons per bohr³."]}, "run_times": {"this_property": ["Our DFT code, r²SCAN single point with Bader charges (9 atoms, 7×7×7 k-mesh): 23 s on 4 vCPUs (Intel Xeon)."]}}